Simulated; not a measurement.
{"formula": "Zr3AgN", "space_group": "Cmcm", "property": "plasma frequency and Fermi velocity", "method": {"name": "r²SCAN", "program": "The DFT code and BoltzTraP2 26.3.1", "known_error": "In our tests on 28 metals, its plasma frequencies missed the measured ones by 13% in the median and were mostly too high, most of all in the magnets Fe and FeSn, at 1.7 and 2.6 times the measured."}, "notes": ["BoltzTraP2 interpolated the bands from 551 irreducible k-points. The sums over the Fermi surface are at 300 K, without spin–orbit coupling. The plasma frequency is Drude's, unscreened. All electrons are taken to have one mean free path λ, which isn't calculated. Correlations that make electrons heavier are left out."], "values": {"plasma_frequency_eV": 3.11, "rms_fermi_velocity_1e5_m_per_s": 3.16, "resistivity_times_mean_free_path_1e-16_ohm_m2": 17.0, "lowest_plasma_frequency_eV": 2.65, "highest_plasma_frequency_eV": 3.75, "resistivity_times_mean_free_path_along_best_axis_1e-16_ohm_m2": 13.0, "resistivity_times_mean_free_path_along_worst_axis_1e-16_ohm_m2": 21.5}, "structure": {"cell": {"a": 3.342, "b": 11.696, "c": 9.062}, "sites": [["Zr", "4c", 0, 0.0461, 0.25], ["Zr", "8f", 0, 0.3768, 0.0473], ["Ag", "4c", 0, 0.7494, 0.25], ["N", "4a", 0, 0, 0]], "relaxed_in": "r²SCAN", "starting_structure": "a calculated one from the Alexandria database"}, "ground_state": {"method": "r²SCAN", "program": "dft", "energy_above_hull_meV_per_atom": 0, "magnetic_order": "none"}, "notes_on_the_results": {"notes": ["The plasma frequency is 3.75 eV along a, 2.84 along c and 2.65 along b, with a root mean square of 3.11. On their own k-mesh, these sums have 0.66 states per eV and atom at the Fermi level.", "The resistivity times λ is 13.0 × 10⁻¹⁶ Ω m² along a, 18.7 along c and 21.5 along b, with a harmonic mean of 17.0."]}, "run_times": {"this_property": ["r²SCAN single point with band energies, 5 runs (10 atoms, 288 k-points): from 9 s (bands at 88 k-points) to 18 s (bands at 320 k-points) on 16 vCPUs (AMD EPYC), summing to 74 s.", "BoltzTraP2, band interpolation and Boltzmann transport, 3 runs (10 atoms): from 2 s (7 bands, 88 irreducible k-points) to 3 s (7 bands, 551 irreducible k-points) on 4 vCPUs (Intel Xeon), summing to 8 s.", "Together these used 20 vCPU-minutes."]}}